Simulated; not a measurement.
{"material": "amorphous B₈₀N₁₅H₅ at 2.485 g/cm³", "family": "covalent amorphous films", "design": {"base": "B", "second": "H", "second_percent": 5, "third": "N", "third_percent": 15, "fourth": null, "fourth_percent": 0, "packing": 92}, "nominal_atomic_percent": {"B": 80.0, "H": 5.0, "N": 15.0}, "method": "One cell of this glass, which learned potentials quenched from the melt and DFT then relaxed. One cell's values scatter about the glass's. Springs hindered gas molecules from forming while it was hot, and where there is Si they also hinder any O from bonding to C or H. The density is an input. So fast a quench leaves far more dangling bonds than a real film has, and the composition may really crystallise or unmix. VASP then calculated the cells in r²SCAN+rVV10 at one k-point, without spin. A cell counts as relaxed if no force is over 0.15 eV/Å. A learned potential proposes how the ions follow a strain or a field, and directions in which it slides are pinned. That can leave one cell's modulus a fifth too high. The moduli are Voigt's averages, an upper bound. Neighbours are counted within 0.4 Å of the sum of their covalent radii but not across four-membered rings, and their means are over the atoms other than hydrogen. The mean bond length averages each kind of bond's median, and leaves out bonds to hydrogen. The formation energy is from the elements' crystals and molecules, whose runs had their own cutoff and k-meshes, with no correction. The electrons' responses are plain r²SCAN's. The spectrum is of independent electrons on a finer mesh, with the empty bands raised by HSE06's shift. The index is at 633 nm, from ε∞ in a finite field, with that spectrum's dispersion. A defect's absorption can pull a cell's index below √ε∞.", "check_against_measurements": {"summary": "Against measurements on deposited films, at their measured densities, this method's mean error, and its root-mean-square error in a change, were: Young's modulus 15% high and 31% (9 cases, and 4 with no value); index 31% high and 76% (10 cases, and 7 with no value); dielectric constant κ 4% low and 23% (13 cases, and 1 with no value). Over amorphous materials of all sorts, they were 1% high and 2% for 50 bond lengths, and 1% high and 13% for 53 coordination numbers. The index did no better than predicting no change. No formation energy or thermal conductivity was compared.", "properties": {"Young's modulus": {"bar": "missed, with an error in a change of 31%, against a bar of 22% and 143% for predicting no change", "least_change_taken_as_resolved": "37%"}, "dielectric constant κ": {"bar": "missed, with an error in a change of 23%, against a bar of 15% and 40% for predicting no change", "least_change_taken_as_resolved": "27%"}, "mean bond length": {"bar": "missed, with an error in a change of 2.7% among films, against a bar of 2% and 22% for predicting no change", "least_change_taken_as_resolved": "4%"}, "mean coordination number": {"bar": "missed, with an error in a change of 13% (15% among films), against a bar of 10% and 69% for predicting no change", "least_change_taken_as_resolved": "17%"}}, "failed": {"refractive index": "an error in a change of 76%, against a bar of 3.5% and 18% for predicting no change"}}, "atoms_in_the_cell": {"B": 83, "H": 5, "N": 16}, "density_g_per_cm3": 2.485, "youngs_modulus_gpa": 368.895, "mean_coordination": 5.071, "mean_bond_length_angstrom": 1.723, "formation_energy_ev_per_atom": -0.088, "pressure_gpa": 1.328, "bulk_modulus_gpa": 212.435, "shear_modulus_gpa": 152.363, "hse06_gap_between_levels_at_gamma_ev": 0.638, "failures": ["It gave no response to a field. The electrons didn't reach self-consistency."], "structure_from_the_learned_potential": {"cubic_cell_side_angstrom": 9.096, "positions_angstrom": {"B": [[2.72, 6.401, 4.893], [5.171, 6.261, 2.55], [8.176, 3.407, 4.081], [5.723, 4.183, 7.858], [1.295, 1.997, 1.564], [5.578, 7.894, 8.218], [2.973, 2.292, 1.473], [7.773, 0.436, 6.746], [8.984, 3.819, 8.846], [0.624, 1.061, 2.809], [8.299, 1.723, 3.595], [7.078, 1.535, 2.232], [4.069, 4.931, 3.126], [1.253, 7.94, 6.197], [7.752, 6.12, 1.239], [0.342, 4.42, 4.587], [3.254, 4.104, 1.542], [3.257, 3.617, 7.189], [6.301, 3.126, 1.985], [5.178, 8.0, 2.427], [3.674, 6.026, 7.914], [8.687, 8.21, 7.686], [5.996, 3.827, 0.452], [4.467, 4.453, 0.318], [7.144, 6.586, 5.834], [8.086, 7.476, 4.631], [5.909, 5.579, 0.998], [9.087, 5.254, 0.687], [1.984, 1.215, 0.222], [7.127, 7.931, 6.895], [6.653, 3.337, 4.956], [7.088, 1.363, 8.161], [0.233, 3.552, 1.441], [6.604, 6.826, 0.088], [5.398, 1.885, 2.889], [5.733, 5.307, 3.855], [5.175, 7.349, 4.313], [8.029, 3.085, 2.397], [7.689, 7.895, 1.074], [4.594, 1.598, 5.874], [8.863, 0.794, 8.016], [2.989, 8.498, 3.62], [8.319, 3.773, 5.711], [8.047, 0.46, 5.055], [6.947, 4.191, 3.244], [7.206, 0.521, 0.767], [5.973, 8.264, 0.824], [8.808, 8.843, 0.276], [0.315, 7.26, 3.541], [5.433, 2.199, 4.592], [6.058, 0.142, 7.193], [7.777, 7.29, 2.808], [6.821, 5.765, 2.619], [8.939, 5.356, 7.914], [0.891, 3.066, 7.759], [3.017, 8.32, 8.02], [6.732, 3.78, 6.623], [4.045, 1.267, 2.238], [6.769, 8.752, 2.315], [0.711, 0.422, 1.386], [8.281, 3.754, 7.365], [5.341, 3.57, 3.517], [6.501, 8.345, 3.907], [1.345, 8.741, 3.447], [2.124, 1.231, 6.719], [1.939, 6.017, 0.516], [6.953, 3.025, 8.251], [1.198, 5.589, 3.341], [5.735, 0.495, 8.88], [1.913, 4.019, 3.964], [0.614, 0.996, 4.453], [3.854, 8.382, 6.138], [6.693, 0.976, 3.876], [3.123, 8.183, 1.273], [7.72, 6.65, 7.869], [3.969, 5.72, 1.508], [1.901, 3.361, 2.354], [0.373, 8.478, 4.894], [7.542, 5.267, 6.854], [1.312, 4.93, 1.752], [1.49, 3.376, 5.468], [1.391, 5.465, 7.16], [0.356, 6.093, 4.881]], "H": [[2.424, 1.759, 4.724], [4.867, 1.251, 0.12], [0.64, 7.676, 7.312], [5.157, 5.769, 5.815], [3.994, 1.801, 7.821]], "N": [[1.536, 6.448, 5.854], [2.266, 6.03, 8.219], [2.848, 5.289, 4.006], [4.234, 4.628, 7.727], [4.218, 7.381, 7.679], [3.562, 2.165, 6.951], [4.905, 0.26, 6.248], [3.687, 7.629, 4.741], [1.605, 1.806, 5.357], [1.873, 3.954, 6.87], [2.953, 6.787, 1.287], [2.74, 8.976, 0.119], [2.482, 8.808, 6.703], [5.782, 6.175, 5.122], [1.185, 1.581, 7.897], [3.869, 8.825, 2.443]]}}, "structure_relaxed_by_dft": {"cubic_cell_side_angstrom": 9.096, "positions_angstrom": {"B": [[2.774, 6.342, 4.952], [5.194, 6.218, 2.449], [8.155, 3.398, 4.092], [5.603, 4.207, 7.91], [1.346, 2.029, 1.48], [5.579, 7.881, 8.199], [3.099, 2.383, 1.375], [7.802, 0.46, 6.717], [9.046, 3.825, 8.863], [0.712, 1.138, 2.787], [8.293, 1.722, 3.587], [7.072, 1.529, 2.229], [4.109, 4.88, 3.25], [1.265, 7.97, 6.203], [7.813, 6.142, 1.251], [0.283, 4.472, 4.618], [3.172, 4.171, 1.797], [3.274, 3.662, 7.06], [6.293, 3.105, 1.984], [5.195, 7.958, 2.375], [3.68, 6.004, 7.812], [8.714, 8.224, 7.667], [5.846, 3.813, 0.45], [4.248, 3.44, 0.714], [7.183, 6.578, 5.813], [8.036, 7.596, 4.625], [6.053, 5.501, 0.97], [0.1, 5.272, 0.71], [1.931, 1.135, 0.169], [7.136, 7.893, 6.896], [6.641, 3.369, 5.003], [7.069, 1.364, 8.122], [0.242, 3.514, 1.435], [6.67, 6.783, 0.042], [5.426, 1.889, 2.927], [5.793, 5.293, 3.823], [5.19, 7.364, 4.393], [8.026, 3.065, 2.393], [7.717, 7.915, 1.081], [4.611, 1.606, 5.851], [8.881, 0.813, 7.981], [2.994, 8.458, 3.616], [8.331, 3.689, 5.737], [8.1, 0.515, 5.033], [6.971, 4.187, 3.223], [7.175, 0.523, 0.75], [5.959, 8.201, 0.784], [8.805, 8.901, 0.27], [0.285, 7.306, 3.534], [5.452, 2.208, 4.599], [6.089, 0.119, 7.147], [7.763, 7.308, 2.805], [6.84, 5.774, 2.576], [8.966, 5.4, 7.95], [0.926, 3.06, 7.771], [3.053, 8.342, 7.978], [6.744, 3.864, 6.651], [4.075, 1.26, 2.265], [6.734, 8.794, 2.283], [0.724, 0.474, 1.373], [8.252, 3.775, 7.451], [5.358, 3.569, 3.531], [6.408, 8.349, 3.837], [1.37, 8.767, 3.48], [2.165, 1.274, 6.674], [1.981, 6.016, 0.52], [6.859, 3.018, 8.216], [0.718, 5.631, 3.345], [5.758, 0.462, 8.853], [1.819, 4.272, 3.846], [0.629, 1.044, 4.441], [3.876, 8.38, 6.129], [6.683, 0.953, 3.868], [3.185, 8.189, 1.251], [7.811, 6.658, 7.856], [3.847, 5.684, 1.644], [1.839, 3.272, 2.45], [0.374, 8.528, 4.905], [7.754, 5.265, 6.724], [1.302, 4.878, 1.923], [1.117, 3.391, 5.684], [1.396, 5.49, 7.177], [0.294, 6.186, 4.908]], "H": [[2.392, 2.056, 4.729], [4.853, 1.17, 0.049], [0.727, 7.711, 7.394], [5.186, 5.694, 5.778], [3.969, 1.864, 7.788]], "N": [[1.545, 6.472, 5.852], [2.294, 6.029, 8.227], [3.013, 5.152, 4.258], [4.225, 4.672, 7.44], [4.226, 7.388, 7.621], [3.554, 2.175, 6.891], [4.917, 0.266, 6.242], [3.706, 7.596, 4.75], [1.58, 1.912, 5.352], [1.853, 3.979, 6.871], [2.943, 6.792, 1.314], [2.797, 8.987, 0.081], [2.495, 8.837, 6.667], [5.8, 6.161, 5.103], [1.206, 1.572, 7.87], [3.879, 8.826, 2.437]]}}, "run_times": ["melt and quenches on learned NEPs in LAMMPS, and an anneal on PET-MAD-S 1.6, 6 runs (102 to 106 atoms): 6,158 to 8,318 s each on 4 vCPUs (AMD EPYC).", "r²SCAN+rVV10 relaxation in VASP, 6 runs (102 to 106 atoms): 520 to 924 s each on 16 vCPUs (AMD EPYC, Intel Xeon).", "r²SCAN response to a field in VASP, with no result, 2 runs: 1,377 to 2,545 s each on 16 vCPUs (Intel Xeon).", "r²SCAN+rVV10 elastic constants in VASP, 5 runs (102 to 104 atoms): 440 to 1,551 s each on 16 vCPUs (AMD EPYC, Intel Xeon).", "HSE06 levels in VASP, 4 runs (102 to 104 atoms): 33 to 65 s each on 16 vCPUs (AMD EPYC, Intel Xeon).", "r²SCAN optical spectrum in VASP, 4 runs (102 to 104 atoms): 134 to 376 s each on 16 vCPUs (AMD EPYC, Intel Xeon).", "r²SCAN response to a field in VASP, 2 runs (102 to 104 atoms): 777 to 1,132 s each on 16 vCPUs (AMD EPYC).", "r²SCAN+rVV10 force constants in VASP, 2 runs (102 to 104 atoms): 578 to 610 s each on 16 vCPUs (AMD EPYC).", "r²SCAN+rVV10 elastic constants in VASP, with no result: 331 s on 16 vCPUs (Intel Xeon)."]}